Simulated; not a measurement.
{"formula": "GeNbS3", "space_group": "Pnma", "property": "Bader charges", "method": {"name": "r²SCAN+rVV10, with Bader's analysis of the density", "program": "our DFT code", "known_error": "In our tests on over 100 crystals, our DFT code's and VASP's mean charges of an element differed by 0.01 e in the median, and by about 0.3 e at most, in perchlorates, where our DFT code's match a calculation with all the electrons."}, "notes": ["Sites are numbered by element in the order of the structure's list, and are given only where an element's atoms differ by 0.05 e or more.", "A Bader charge is not an oxidation state: in a salt it's usually smaller, and in an alloy it also counts how the atoms share the space.", "Our own script averages the atoms' charges, and gives any maximum of the density on a bond between two like atoms of a non-metal or metalloid to those atoms.", "Electrons between the atoms, as in an electride, count as an atom's unless the density has a maximum there."], "structure": {"cell": {"a": 12.05, "b": 3.415, "c": 10.79}, "sites": [["Ge", "4c", 0.1283, 0.25, 0.1181], ["Nb", "4c", 0.4603, 0.25, 0.8828], ["S", "4c", 0.0053, 0.25, 0.8491], ["S", "4c", 0.1842, 0.25, 0.3335], ["S", "4c", 0.3925, 0.25, 0.0949]], "relaxed_in": "r²SCAN+rVV10", "starting_structure": "a calculated one from the Alexandria database"}, "values": {"mean_charges_e": {"Ge": 0.92, "Nb": 1.81, "S": -0.91}, "charges_of_unlike_sites_e": {"S1": -0.85, "S2": -0.9, "S3": -0.98}, "mean_basin_volumes_Å3": {"Ge": 20.7, "Nb": 12.3, "S": 26.0}}, "ground_state": {"method": "r²SCAN+rVV10", "program": "our DFT code", "energy_above_hull_meV_per_atom": 103, "magnetic_order": "none"}, "run_times": {"this_property": ["Our DFT code, r²SCAN+rVV10 single point with Bader charges (20 atoms, 198 k-points): 23 s on 16 vCPUs (AMD EPYC)."]}}